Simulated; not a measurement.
{"formula": "Ba3In4", "space_group": "Immm", "property": "plasma frequency and Fermi velocity", "method": {"name": "r²SCAN", "program": "The DFT code and BoltzTraP2 26.3.1", "known_error": "In our tests on 28 metals, its plasma frequencies missed the measured ones by 13% in the median and were mostly too high, most of all in the magnets Fe and FeSn, at 1.7 and 2.6 times the measured."}, "notes": ["BoltzTraP2 interpolated the bands from 826 irreducible k-points. The sums over the Fermi surface are at 300 K, without spin–orbit coupling. The plasma frequency is Drude's, unscreened. All electrons are taken to have one mean free path λ, which isn't calculated. Correlations that make electrons heavier are left out.", "These are the figures of the magnetic order that is given, and can change much with that order."], "caution": "Some of these results are doubtful; see the notes after them.", "structure": {"cell": {"a": 4.974, "b": 4.969, "c": 22.271}, "sites": [["Ba", "2a", 0, 0, 0], ["Ba", "4j", 0.5, 0, 0.316], ["In", "4i", 0, 0, 0.4355], ["In", "4j", 0.5, 0, 0.1377]], "relaxed_in": "r²SCAN", "starting_structure": "a calculated one from the Alexandria database"}, "values": {"plasma_frequency_eV": 0.74, "rms_fermi_velocity_1e5_m_per_s": 2.6, "resistivity_times_mean_free_path_1e-16_ohm_m2": 257, "lowest_plasma_frequency_eV": 0.47, "highest_plasma_frequency_eV": 0.96, "resistivity_times_mean_free_path_along_best_axis_1e-16_ohm_m2": 173, "resistivity_times_mean_free_path_along_worst_axis_1e-16_ohm_m2": 481}, "ground_state": {"method": "r²SCAN", "program": "dft", "energy_above_hull_meV_per_atom": 29, "magnetic_order": "antiferromagnetic", "kind_of_order_is_decided_in_this_method": false}, "notes_on_the_results": {"notes": ["The plasma frequency is 0.96 eV along b, 0.70 along c and 0.47 along a, with a root mean square of 0.74. On their own k-mesh, these sums have 0.12 states per eV and atom at the Fermi level.", "The resistivity times λ is 173 × 10⁻¹⁶ Ω m² along b, 262 along c and 481 along a, with a harmonic mean of 257.", "In this method it has few carriers, whose number rests on a slight overlap of the bands, so these figures are only rough.", "The remaining notes are on the crystal's structure and ground state.", "Only some starts reach its moments, and DFT often gives such a metal moments that the real one lacks, so this one's may not be real."]}, "run_times": {"this_property": ["r²SCAN single point with band energies, 7 runs (14 atoms, 200 k-points, spin-polarised): from 39 s (bands at 48 k-points) to 2.1 min (bands at 826 k-points) on 16 vCPUs (AMD EPYC), summing to 9.6 min.", "BoltzTraP2, band interpolation and Boltzmann transport, 4 runs (14 atoms): from 3 s (18 bands, 48 irreducible k-points) to 7 s (20 bands, 826 irreducible k-points) on 4 vCPUs (AMD EPYC), summing to 18 s.", "Together these used 2.6 vCPU-hours."]}}